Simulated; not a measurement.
{"formula": "Sr2PdO3", "space_group": "Immm", "property": "Seebeck coefficient against doping and temperature", "of": {"carriers": "holes"}, "method": {"name": "Boltzmann equation at a constant relaxation time, on r²SCAN's bands with spin–orbit coupling", "program": "The DFT code and BoltzTraP2 26.3.1", "known_error": "In our tests on 18 doped crystals with gaps under 1 eV in r²SCAN, it missed 76 measured coefficients by 24 μV/K in the median, and nine in ten by under 100."}, "notes": ["BoltzTraP2 interpolated the bands from 555 k-points that symmetry leaves distinct, and misses further points near the edges by about 1 meV.", "The undoped values hang on the gap, and the coefficient above all on the assumption that electrons and holes have the same relaxation time. At 300 K they hold only for a perfect crystal, since a real one's defects can outnumber so few carriers. At 300 K the coefficient can be tens of μV/K off, since the sums count no state over 18 kT from the Fermi level.", "Each mass is that of one parabolic band with as many holes and the same conductivity or Seebeck coefficient. Those are of the holes alone, and count the undoped crystal's own among them.", "While one sign of carrier conducts, the coefficient depends on how the relaxation time changes with energy, and not on its length. The second set of values has scattering in proportion to the density of states, which in doped crystals missed measurements by more, nearly always falling short, and sometimes had the wrong sign.", "Doping only moves the Fermi level in the static crystal's bands, which is crude at 10²¹ per cm³. Phonon drag and polarons are left out, and whether the crystal can be so doped or so heated isn't calculated."], "caution": "Some of these results are doubtful; see the notes after them.", "values": {"net_doping_per_cm3": [1e+18, 1e+19, 1e+20, 1e+21], "seebeck_coefficient_microvolt_per_K": {"300 K": [728, 530, 333, 143], "600 K": [-218, 417, 390, 195], "900 K": [-224, -164, 283, 225]}, "seebeck_coefficient_with_scattering_by_density_of_states_microvolt_per_K": {"300 K": [705, 508, 313, 147], "600 K": [-477, 96, 382, 195], "900 K": [-362, -350, 39, 209]}, "seebeck_coefficient_by_axis_microvolt_per_K": {"a": {"300 K": [694, 495, 296, 90], "600 K": [-92, 433, 344, 148], "900 K": [-168, -100, 295, 212]}, "b": {"300 K": [731, 533, 336, 146], "600 K": [-222, 417, 393, 196], "900 K": [-226, -166, 282, 225]}, "c": {"300 K": [688, 490, 292, 102], "600 K": [-453, 44, 421, 269], "900 K": [-239, -201, 339, 445]}}, "conductivity_over_relaxation_time_1e18_per_ohm_m_s": {"300 K": [0.015, 0.15, 1.5, 15], "600 K": [0.12, 0.17, 1.4, 14], "900 K": [1.4, 1.2, 1.6, 13]}, "conductivity_over_relaxation_time_by_axis_1e18_per_ohm_m_s": {"a": {"300 K": [0.003, 0.03, 0.3, 2.3], "600 K": [0.012, 0.022, 0.19, 1.6], "900 K": [0.12, 0.12, 0.18, 1.4]}, "b": {"300 K": [0.043, 0.43, 4.3, 41], "600 K": [0.35, 0.49, 4.1, 40], "900 K": [3.9, 3.6, 4.7, 38]}, "c": {"300 K": [6.7e-05, 0.00067, 0.0065, 0.05], "600 K": [0.0018, 0.00097, 0.0051, 0.048], "900 K": [0.017, 0.014, 0.012, 0.098]}}, "undoped_seebeck_coefficient_microvolt_per_K": {"300 K": -587, "600 K": -320, "900 K": -230}, "undoped_seebeck_coefficient_with_scattering_by_density_of_states_microvolt_per_K": {"300 K": -925, "600 K": -503, "900 K": -363}, "undoped_seebeck_coefficient_by_axis_microvolt_per_K": {"a": {"300 K": -175, "600 K": -214, "900 K": -175}, "b": {"300 K": -598, "600 K": -323, "900 K": -232}, "c": {"300 K": -944, "600 K": -467, "900 K": -242}}, "undoped_conductivity_over_relaxation_time_1e18_per_ohm_m_s": {"300 K": 0.00021, "600 K": 0.14, "900 K": 1.4}, "undoped_conductivity_over_relaxation_time_by_axis_1e18_per_ohm_m_s": {"a": {"300 K": 2.3e-05, "600 K": 0.013, "900 K": 0.13}, "b": {"300 K": 0.00061, "600 K": 0.4, "900 K": 4.0}, "c": {"300 K": 6.9e-06, "600 K": 0.0023, "900 K": 0.017}}, "undoped_carriers_of_each_sign_per_cm3": {"300 K": 3100000000000000.0, "600 K": 2.1e+18, "900 K": 2.2e+19}, "fermi_level_below_the_valence_band_top_eV": {"300 K": [-0.16, -0.1, -0.04, 0.04], "600 K": [-0.32, -0.24, -0.13, 0.01], "900 K": [-0.35, -0.33, -0.22, -0.03]}, "conductivity_mass_in_electron_masses": {"300 K": [1.8, 1.8, 1.9, 1.9], "600 K": [2.0, 2.0, 2.0, 2.0], "900 K": [2.1, 2.1, 2.1, 2.1]}, "seebeck_mass_in_electron_masses": {"300 K": [6.2, 6.2, 6.1, 5.7], "600 K": [4.9, 4.9, 4.9, 4.6], "900 K": [4.2, 4.2, 4.2, 4.0]}, "highest_power_factor_over_relaxation_time_1e10_W_per_m_K2_s": {"300 K": 30, "600 K": 53, "900 K": 67}, "doping_at_that_power_factor_per_cm3": {"300 K": 7e+20, "600 K": 1e+21, "900 K": 1e+21}, "seebeck_coefficient_at_that_power_factor_microvolt_per_K": {"300 K": 167, "600 K": 195, "900 K": 225}, "gap_of_these_bands_eV": 0.57}, "structure": {"cell": {"a": 3.533, "b": 4, "c": 12.797}, "sites": [["Sr", "4i", 0, 0, 0.353], ["Pd", "2a", 0, 0, 0], ["O", "2d", 0.5, 0, 0.5], ["O", "4i", 0, 0, 0.1602]], "relaxed_in": "r²SCAN", "starting_structure": "a measured one from the Crystallography Open Database"}, "ground_state": {"method": "r²SCAN", "program": "dft", "energy_above_hull_meV_per_atom": 0, "magnetic_order": "none"}, "notes_on_the_results": {"notes": ["The undoped crystal's own electrons and holes change the coefficient by 10 μV/K or more up to 10¹⁹ per cm³ at 600 K and up to 10²⁰ at 900 K, and the second set's often at heavier doping and lower temperature too. Those values, of which some even have their sign reversed, hang on the gap, and on giving electrons and holes the same relaxation time. r²SCAN usually makes a gap too narrow. HSE06 gives these bands a gap of 2.03 eV.", "The bands have a gap of 0.57 eV, against a gap of 0.58 eV without spin–orbit coupling.", "Within 0.3 eV of their top, the valence bands have maxima at the zone-boundary point k = (0, 0.5, 0.5) (one valley), at the zone-boundary point k = (0.5, 0.5, 0) (one valley, 0.02 eV lower) and at the zone-boundary point k = (0.5, 0.5, 0.5) (one valley, 0.19 eV lower). Here k is in the reciprocal axes of the conventional cell. Valleys with a barrier of under 15 meV between them count as one.", "The values without an axis are for grains of all orientations side by side. It can conduct under 5% as well along a and along c as it does at best, so the coefficient there is of little use, and a few carriers of the other sign can set it.", "The highest power factor is sought among the dopings of 10¹⁷ to 10²¹ per cm³ that give the coefficient the carriers' own sign, and leave the Fermi level within 0.5 eV of the gap. At 600 and 900 K it is still rising at one of those limits.", "The remaining notes are on the crystal's structure and ground state.", "In our tests on compounds of Rh, Ir, Pd, Pt or Au with oxygen or a halogen, so narrow a gap in r²SCAN was typically 45 to 65% narrower than HSE06's, which may itself be too wide."]}, "run_times": {"this_property": ["r²SCAN+SOC single point with band energies, 3 runs (6 atoms, 240 k-points): from 11 s (bands at 80 k-points) to 19 s (bands at 257 k-points) on 16 vCPUs (AMD EPYC), summing to 45 s.", "BoltzTraP2, band interpolation and Boltzmann transport (6 atoms, 5 bands, 555 irreducible k-points): 7 s on 4 vCPUs (AMD EPYC).", "BoltzTraP2, band interpolation and search for valleys (6 atoms, 5 bands, 555 irreducible k-points): 5 s on 4 vCPUs (AMD EPYC).", "Together these used 13 vCPU-minutes."]}}